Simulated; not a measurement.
{"formula": "Sc(NH3)2Cl3", "space_group": "P-1", "property": "spin–orbit splittings at the band edges", "method": {"name": "r²SCAN with spin–orbit coupling", "program": "dft", "known_error": "In our tests on 11 semiconductors with no atom heavier than tellurium, r²SCAN's split-off energies were typically 5% under the measured ones (in Carrier and Wei, arXiv:cond-mat/0403409), while its gaps are usually too narrow, and its spin splittings have had only one test against measurement (Sakano et al., arXiv:1205.3005)."}, "notes": ["The bands, and so the gap, were made self-consistent with spin–orbit coupling, with no atom moved.", "The crystal has an inversion, which with time reversal keeps every level twofold, so no band's spins are split.", "Coordinates of k are in the reciprocal axes of the conventional cell.", "The remaining notes are on the crystal's structure and ground state.", "In a crystal of molecules, the gap in r²SCAN+rVV10 was typically 35 to 45% narrower than by G₀W₀ in our tests."], "values": {"r²SCAN_gap_without_the_coupling_eV": 4.38, "r²SCAN_gap_with_the_coupling_eV": 4.37, "valence_top_at": "near k = (0.33, −0.46, 0.17)", "conduction_bottom_at": "zone-boundary point k = (0, 0.5, 0)", "valence_spin_splitting_meV": 0, "valence_spin_splitting_coefficient_α_eV_Å": 0, "conduction_spin_splitting_meV": 0, "conduction_spin_splitting_coefficient_α_eV_Å": 0}, "structure": {"cell": {"a": 6.833, "b": 9.517, "c": 10.744, "alpha": 105.27, "beta": 91.35, "gamma": 109.06}, "sites": [["Sc", "2i", 0.1638, 0.2897, 0.1904], ["Sc", "2i", 0.3186, 0.7214, 0.3027], ["N", "2i", 0.1639, 0.2984, 0.4044], ["N", "2i", 0.1908, 0.3175, 0.9874], ["N", "2i", 0.3615, 0.0989, 0.6506], ["N", "2i", 0.3839, 0.1554, 0.1665], ["H", "2i", 0.0171, 0.2836, 0.4305], ["H", "2i", 0.0645, 0.2439, 0.9228], ["H", "2i", 0.2082, 0.2139, 0.4249], ["H", "2i", 0.2042, 0.4273, 0.9865], ["H", "2i", 0.2588, 0.4018, 0.4651], ["H", "2i", 0.2468, 0.1463, 0.6651], ["H", "2i", 0.3196, 0.2985, 0.9508], ["H", "2i", 0.3115, 0.0381, 0.1409], ["H", "2i", 0.3358, 0.026, 0.7078], ["H", "2i", 0.3269, 0.03, 0.5568], ["H", "2i", 0.4792, 0.1849, 0.251], ["H", "2i", 0.4805, 0.1777, 0.0976], ["Cl", "2i", 0.0126, 0.5124, 0.7586], ["Cl", "2i", 0.1371, 0.9074, 0.3429], ["Cl", "2i", 0.1473, 0.9305, 0.8711], ["Cl", "2i", 0.3385, 0.7195, 0.5313], ["Cl", "2i", 0.3367, 0.7275, 0.0762], ["Cl", "2i", 0.4984, 0.479, 0.7441]], "relaxed_in": "r²SCAN+rVV10", "starting_structure": "a measured one from the Crystallography Open Database"}, "ground_state": {"method": "r²SCAN+rVV10", "program": "dft", "energy_above_hull_meV_per_atom": 0, "magnetic_order": "none"}, "notes_on_the_results": {"notes": ["Without the coupling, neither edge is a threefold level that lies clear of the other bands, so no split-off energy is given."]}, "run_times": {"this_property": ["r²SCAN single point, 2 runs (48 atoms): 7 s (16 k-points) and 18 s (72 k-points) on 16 vCPUs (AMD EPYC).", "r²SCAN single point with band energies, 2 runs (48 atoms, 16 k-points): 17 s (bands at 45 k-points) and 23 s (bands at 77 k-points) on 16 vCPUs (AMD EPYC).", "r²SCAN+SOC single point with band energies (48 atoms, 16 k-points, with a search for the band edges over many further k-points): 28 s on 16 vCPUs (AMD EPYC).", "Together these used 25 vCPU-minutes."]}}